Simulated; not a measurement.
{"formula": "V5Ir", "space_group": "Cmmm", "property": "Mössbauer parameters", "of": {"nucleus": "193Ir"}, "method": {"name": "r²SCAN", "program": "dft", "known_error": "These runs use's own PAW data, which differ from the ground state's."}, "notes": ["Spin–orbit coupling is left out, which can move the gradients at and beside Ir. In our tests it moved some heavy elements' by next to nothing, and Bi's in Bi₂Se₃ by over half."], "values": {"sites": {"Ir": {"isomer_shift_mm_per_s": 1.87, "quadrupole_splitting_mm_per_s": 3.94, "Vzz_1e21_V_per_m2": 25.4, "asymmetry": 0.19, "Vzz_axis": "along c"}}}, "structure": {"cell": {"a": 4.297, "b": 12.512, "c": 2.956}, "sites": [["V", "2a", 0, 0, 0], ["V", "4i", 0, 0.3294, 0], ["V", "4j", 0, 0.1658, 0.5], ["Ir", "2c", 0.5, 0, 0.5]], "relaxed_in": "r²SCAN", "starting_structure": "a calculated one from the Alexandria database"}, "ground_state": {"method": "r²SCAN", "program": "dft", "energy_above_hull_meV_per_atom": 40, "magnetic_order": "none"}, "notes_on_the_results": {"notes": ["The parameters are for atoms at rest. Velocities are for the γ ray of 73 keV. The splitting has the sign of eQVzz, for the ground level's tabulated quadrupole moment Q of +751 mb (Stone, IAEA, INDC(NDS)-0833, 2021).", "By Löwdin's projections in the DFT code, Ir's d orbitals hold 7.90 electrons, and dxy + dx²−y² − (dxz + dyz)/2 − dz² is +0.05, with z along the axis of Vzz. These counts move charge from anions to cations, so they compare only between sites with like neighbours, and to about 0.03 electron. A positive imbalance makes Vzz more positive, but uneven p orbitals, which aren't counted, often outweigh it.", "The isomer shift is against Ir metal, from the density at the nucleus by a straight line that is fitted to the measured shifts of 7 sites. So few sites make the known error itself unsure, and five of them are complex ions, which we calculated in salts of our own choice."]}, "run_times": {"this_property": ["r²SCAN single point with electric field gradients (6 atoms, 5,100 k-points): 55 s on 4 vCPUs (Intel Xeon).", "r²SCAN single point with electric field gradients on a coarser k-mesh as a check (6 atoms, 2,250 k-points): 28 s on 4 vCPUs (Intel Xeon).", "r²SCAN single point (6 atoms, 1,056 k-points): 16 s on 4 vCPUs (AMD EPYC).", "Together these used 6.6 vCPU-minutes."]}}